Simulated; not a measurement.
{"formula": "AsO2", "space_group": "Pnma", "property": "surface energy and band edges", "of": {"face": "(1 0 0)", "termination": "O (out of 3 O), with As at 1.40 Å, 2 O (out of 3 O) at 1.50 Å and As at 2.76 Å beneath it as cut"}, "method": {"name": "r²SCAN+rVV10 on a slab, with HSE06 for the band edges that are marked so", "program": "our DFT code", "known_error": "In our tests on ten faces, ionisation energies were on average 0.4 eV off in HSE06 and 0.8 in r²SCAN, and up to 1.1 and 1.7 too low (MgO), and seven faces' affinities 0.3 and 0.4 eV off on average, and up to 0.9 and 1.2; the surface energy is untested."}, "notes": ["The band edges are the crystal's own, and leave out the face's states in the gap.", "Layers, chains or molecules can stay where the learned potential left them, with forces under the limit, so the outer atoms' moves are unsure.", "The cut isn't flat, but goes round some atoms.", "The cut breaks no bond between nearest neighbours.", "The slab is bare and stoichiometric. A learned potential (PET-OMat) chose its cut and starting positions, from which r²SCAN+rVV10 relaxed it, with its middle held. A reconstruction may have been missed.", "The remaining notes are on the crystal's structure and ground state.", "The gap in r²SCAN+rVV10 is typically 20 to 30% too narrow, by our tests."], "caution": "The crystal's structure or ground state is in some doubt; see the notes after the results.", "values": {"surface_energy_J_per_m2": 0.5, "cleavage_energy_meV_per_A2": 62.8, "ionisation_energy_eV": 9.41, "electron_affinity_eV": 4.91, "ionisation_energy_hse06_eV": 10.09, "electron_affinity_hse06_eV": 4.55, "gap_at_face_eV": 4.1, "filled_surface_states_above_valence_top_eV": 0.39, "tensile_surface_stress_averaged_over_directions_N_per_m": 0.0, "outer_atoms_move_out_from_slab_middle_A": {"O": -0.14}}, "structure": {"cell": {"a": 8.458, "b": 5.242, "c": 7.251}, "sites": [["As", "4c", 0.0722, 0.25, 0.1731], ["As", "4c", 0.2665, 0.25, 0.8044], ["O", "4c", 0.2495, 0.25, 0.0555], ["O", "4c", 0.4069, 0.25, 0.4434], ["O", "8d", 0.0846, 0.5045, 0.321]], "relaxed_in": "r²SCAN+rVV10", "starting_structure": "a measured one from the Crystallography Open Database", "slab": {"atoms": 72, "thickness_A": 25.4, "surface_cell": {"a": 5.24, "b": 7.25, "gamma": 90.0}}}, "ground_state": {"method": "r²SCAN+rVV10", "program": "our DFT code", "energy_above_hull_meV_per_atom": 0, "magnetic_order": "none"}, "notes_on_the_results": {"notes": ["The remaining notes are on the crystal's structure and ground state.", "Only estimates put some other structures of this formula higher, so one may still be lower. They rest partly on a stored DFT result in ABINIT's r²SCAN, shifted by a fit to the scale of our DFT code's r²SCAN+rVV10, and partly on structures that a learned potential relaxed, and DFT didn't."]}, "run_times": {"this_property": ["The learned potential PET-OMat, first guess at the structure, which DFT may not use (24 atoms): 13 s on 4 vCPUs (Intel Xeon).", "The learned potential PET-OMat, screening and relaxations of candidate slabs, 4 runs: from 4.4 min (at most 128 atoms, 1 face) to 25 min (at most 128 atoms, 12 faces) on 16 vCPUs (AMD EPYC), summing to 52 min.", "Our DFT code, r²SCAN+rVV10 relaxation in a fixed cell, 6 runs (cell with vacuum): from 21 s (48 atoms, 12 k-points, 7 steps) to 46 s (72 atoms, 8 k-points, 8 steps) on 16 vCPUs (AMD EPYC), summing to 3.6 min.", "Our DFT code, r²SCAN+rVV10 single point, 8 runs (cell with vacuum): from 12 s (48 atoms, 6 k-points) to 29 s (72 atoms, 8 k-points) on 16 vCPUs (AMD EPYC), summing to 2.6 min.", "Our DFT code, r²SCAN+rVV10 single point, 4 runs: from 13 s (24 atoms, 36 k-points) to 31 s (48 atoms, 6 k-points, cell with vacuum) on 4 vCPUs (AMD EPYC), summing to 81 s.", "Our DFT code, r²SCAN+rVV10 single point with band energies, 3 runs (72 atoms, cell with vacuum): from 50 s to 66 s (both of those: 12 k-points, bands at 22 k-points) on 16 vCPUs (AMD EPYC), summing to 3.0 min.", "Our DFT code, r²SCAN+rVV10 single point with band energies, 2 runs (24 atoms, bands at 1 k-point): 13 s (24 k-points) and 16 s (36 k-points) on 4 vCPUs (AMD EPYC).", "Our DFT code, HSE06 single point with band energies (24 atoms, 24 k-points, bands at 4 k-points): 31 s on 16 vCPUs (AMD EPYC).", "Our DFT code, HSE06 single point, 3 runs (48 atoms, 6 k-points, cell with vacuum): 47 to 98 s each on 16 vCPUs (AMD EPYC), summing to 3.7 min.", "Together these used 18 vCPU-hours.", "These runs were for 3 cuts of its faces together."]}}